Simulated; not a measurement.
{"formula": "SrHfO3", "space_group": "Pnma", "property": "refractive index and optical absorption", "method": {"name": "r²SCAN by independent particles, moved to HSE06's gap, without excitons, local fields, phonons or spin–orbit coupling", "program": "dft", "known_error": "In our tests on 54 crystals with direct gaps over 1.2 eV, it missed the refractive index measured below the gap by 3% on average, while Abbe numbers were about a quarter too high, and absorption near the edge was often only half the measured."}, "notes": ["The remaining notes are on the crystal's structure and ground state.", "The gap in r²SCAN is typically 20 to 30% too narrow, by our tests.", "With spin–orbit coupling a gap in r²SCAN is usually too narrow, so it needn't be nearer the real one than the gap without."], "caution": "Some of these results are doubtful; see the notes after them.", "structure": {"cell": {"a": 5.798, "b": 8.164, "c": 5.769}, "sites": [["Sr", "4c", 0.0264, 0.25, 0.4943], ["Hf", "4a", 0, 0, 0], ["O", "4c", 0.4848, 0.25, 0.5696], ["O", "8d", 0.2178, 0.5365, 0.7176]], "relaxed_in": "r²SCAN", "starting_structure": "a calculated one from the Materials Project"}, "values": {"refractive_index_at_long_wavelengths": 1.95, "electronic_permittivity": 3.81, "refractive_index_at_589_nm": 1.98, "refractive_index_at_589_nm_by_polarisation": {"along a": 1.98, "along b": 1.98, "along c": 1.99}, "birefringence_at_long_wavelengths": 0.009, "birefringence_at_589_nm": 0.01, "abbe_number": 45, "onset_of_direct_absorption_at_1_per_μm_eV": 5.95, "onset_above_band_gap_eV": 0.1, "onset_of_direct_absorption_at_10_per_μm_eV": 6.31, "direct_absorption_at_589_nm_per_μm": 0, "efficiency_of_an_ideal_solar_cell_0.5_μm_thick_by_direct_absorption_percent": 0.0}, "ground_state": {"method": "r²SCAN", "program": "dft", "energy_above_hull_meV_per_atom": 0, "magnetic_order": "none"}, "notes_on_the_results": {"notes": ["Every transition is moved up by 1.08 eV, which makes the least direct gap 5.86 eV, as in HSE06. That is also its band gap, to within 0.02 eV.", "The transition across r²SCAN's least direct gap, at Γ, is weak: its Kane energy 2|p|²/m is 0.41 eV, as a mean over polarisations (0.00 along a, 1.2 along b and 0.00 along c). The first transition at that point whose mean Kane energy is 1 eV or more lies 0.08 eV higher.", "The polarisations' onsets lie close together: their spread, from where one reaches 1 per μm to where all do, is 0.04 eV.", "Up to 13 eV, the mean ε₂, smoothed, has peaks of 6.4 at 8.6 eV and 4.6 at 10.2 eV.", "Spin–orbit coupling, which is left out, narrows the least direct gap by 0.11 eV, and may move the onsets by as much.", "The onsets share the error of HSE06's gap. In our tests on crystals other than halides to which it gave 4 to 6 eV, HSE06 missed 14 measured band gaps by 0.4 eV on average, nearly always too narrow, and 28 edges of absorption by as much, either way."]}, "run_times": {"this_property": ["HSE06 single point with band energies (20 atoms, 24 k-points, bands at 2 k-points): 49 s on 16 vCPUs (AMD EPYC).", "r²SCAN single point with independent-particle optics, 2 runs (20 atoms, 72 k-points): 20 s (1 k-point for the optics, 78 empty bands) and 10 min (100 empty bands) on 4 vCPUs (AMD EPYC).", "Together these used 55 vCPU-minutes."]}}